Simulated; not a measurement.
{"formula": "Ag2GeS3", "space_group": "Cmc2_1", "property": "vacancy", "of": {"defect": "S vacancy", "charge": 0}, "method": {"name": "r²SCAN supercell, relaxed in a fixed cell", "program": "dft", "known_error": "In 25 pure metals the vacancy's energy was 0.3 eV from the measured one on average and up to 1.1 eV off, and five vacancies other than O's in compounds with a gap were 0.2 to 1.1 eV too low; no alloy or metallic compound was checked, and of magnetic compounds only two oxides, whose O vacancies were 0.3 and 0.9 eV too high."}, "notes": ["Only the neutral defect was calculated, though in a crystal with a gap a charged one may cost less.", "An element's sites are numbered in the order in which the structure lists them.", "The remaining notes are on the crystal's structure and ground state.", "r²SCAN puts Cu's and Ag's filled d levels too high, so such a compound's gap is typically 0.6 to 1.1 eV too narrow, and can close."], "caution": "The crystal's structure or ground state is in some doubt; see the notes after the results.", "values": {"formation_energy_with_its_atom_put_in_its_element_eV": null, "element_as": null, "change_of_net_moment_muB": null}, "structure": {"cell": {"a": 11.814, "b": 7.04, "c": 6.451}, "sites": [["Ag", "8b", 0.1549, 0.1475, 0], ["Ge", "4a", 0, 0.3407, 0.4713], ["S", "4a", 0, 0.3592, 0.8348], ["S", "8b", 0.1565, 0.1956, 0.3889]], "relaxed_in": "r²SCAN", "starting_structure": "a calculated one from the Materials Project"}, "ground_state": {"method": "r²SCAN", "program": "dft", "energy_above_hull_meV_per_atom": 5, "magnetic_order": "none"}, "notes_on_the_results": {"notes": ["Its energy isn't settled. Of the 46 atoms over 5.1 Å away, it moves 2 by more than the 0.5 Å that is allowed. The largest such move is Ag's 0.68 Å, so the supercell may be too small for it, or the crystal unstable. In a supercell of 72 atoms that repeats every 11.8 Å, the calculation gave 1.25 eV for the vacancy on S2, against orthorhombic S₈ (space group Fddd). A lone vacancy's energy in this crystal may be very different, so nothing here counts as a value. A learned potential (PET-OMat) gave DFT its first guess.", "The remaining notes are on the crystal's structure and ground state.", "The crystal lies 5 meV per atom above another structure of this formula, one from our own calculations in space group Cc."]}, "run_times": {"this_property": ["The learned potential PET-OMat, relaxations of a supercell with a vacancy (71 atoms, 2 defect positions): 1.9 min on 16 vCPUs (AMD EPYC).", "r²SCAN relaxation in a fixed cell, 7 runs (8 k-points): from 59 s (71 atoms, 5 steps) to 98 s (71 atoms, 9 steps) on 16 vCPUs (AMD EPYC), summing to 8.7 min.", "r²SCAN single point, 16 runs (71 atoms): from 25 s (8 k-points) to 2.5 min (36 k-points) on 16 vCPUs, summing to 18 min.", "r²SCAN single point, 2 runs (12 atoms): 9 s (48 k-points) and 25 s (6×6×6 k-mesh) on 4 vCPUs (AMD EPYC).", "Together these used 7.7 vCPU-hours.", "Its runs, timed or not, include those on the perfect crystal, but not any shared ones behind its element's energy."]}}